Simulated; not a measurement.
{"formula": "Ca2SnSe3", "space_group": "P-3m1", "property": "surface energy and band edges", "of": {"face": "(0 0 0 1)", "termination": "half a plane of Sn, with Se at 1.80 Å beneath it as cut"}, "method": {"name": "r²SCAN+rVV10 on a slab, with HSE06 for the band edges that are marked so", "program": "dft", "known_error": "In our tests on ten faces, ionisation energies were on average 0.4 eV off in HSE06 and 0.8 in r²SCAN, and up to 1.1 and 1.7 too low (MgO), and seven faces' affinities 0.3 and 0.4 eV off on average, and up to 0.9 and 1.2; the surface energy is untested."}, "notes": ["The band edges are the crystal's own, and leave out the face's states in the gap.", "The cut leaves half of one plane on each side, and a face that ends in a whole plane can have very different values.", "The cut breaks 19.6 Sn–Se (3.02 Å) bonds per nm², for the two new faces together.", "The slab is bare and stoichiometric. A learned potential (PET-OMat) chose its cut and starting positions, from which r²SCAN+rVV10 relaxed it, with its middle held. A reconstruction may have been missed.", "The values leave out spin–orbit coupling.", "The remaining notes are on the crystal's structure and ground state.", "The gap in r²SCAN+rVV10 is typically 20 to 30% too narrow, by our tests."], "structure": {"cell": {"a": 4.199, "c": 10.391}, "sites": [["Ca", "2d", "1/3", "2/3", 0.3366], ["Sn", "1a", 0, 0, 0], ["Se", "1b", 0, 0, 0.5], ["Se", "2d", "1/3", "2/3", 0.8265]], "relaxed_in": "r²SCAN+rVV10", "starting_structure": "a calculated one from the Open Quantum Materials Database", "slab": {"atoms": 36, "thickness_A": 31.2, "surface_cell": {"a": 4.2, "b": 7.27, "gamma": 90.0}}}, "values": {"surface_energy_J_per_m2": 0.38, "ionisation_energy_eV": 4.37, "electron_affinity_eV": 2.76, "ionisation_energy_hse06_eV": 4.49, "electron_affinity_hse06_eV": 2.64, "gap_at_face_eV": 1.21, "empty_surface_states_below_conduction_bottom_eV": 0.4, "tensile_surface_stress_averaged_over_directions_N_per_m": 0.5, "outer_atoms_move_out_from_slab_middle_A": {"Sn": -0.41}}, "ground_state": {"method": "r²SCAN+rVV10", "program": "dft", "energy_above_hull_meV_per_atom": 48, "magnetic_order": "none"}, "run_times": {"this_property": ["The learned potential PET-OMat, first guess at the structure, which DFT may not use (6 atoms): 10 s on 4 vCPUs (AMD EPYC).", "The learned potential PET-OMat, screening and relaxations of candidate slabs, 3 runs (at most 128 atoms): from 27 s (1 face) to 2.6 min (14 faces) on 16 vCPUs (AMD EPYC), summing to 3.8 min.", "r²SCAN+rVV10 relaxation in a fixed cell, 6 runs (cell with vacuum): from 23 s (24 atoms, 12 k-points, 5 steps) to 1.7 min (60 atoms, 4 k-points, 5 steps) on 16 vCPUs (Intel Xeon), summing to 5.8 min.", "r²SCAN+rVV10 single point, 7 runs (cell with vacuum): from 14 s (24 atoms, 15 k-points) to 2.3 min (84 atoms, 6 k-points) on 16 vCPUs (Intel Xeon), summing to 5.6 min.", "r²SCAN+rVV10 single point, 5 runs: from 10 s (6 atoms, 90 k-points) to 43 s (30 atoms, 3 k-points, cell with vacuum) on 4 vCPUs (Intel Xeon), summing to 2.0 min.", "r²SCAN+rVV10 single point with band energies, 3 runs (cell with vacuum): from 56 s (42 atoms, 10 k-points, bands at 21 k-points) to 4.9 min (84 atoms, 6 k-points, bands at 17 k-points) on 16 vCPUs (Intel Xeon), summing to 7.2 min.", "r²SCAN+rVV10 single point with band energies, 2 runs (6 atoms, bands at 1 k-point): 4 s (50 k-points) and 5 s (72 k-points) on 4 vCPUs (Intel Xeon).", "HSE06 single point, 4 runs: from 10 s (6 atoms, 72 k-points) to 6.5 min (60 atoms, 4 k-points, cell with vacuum) on 16 vCPUs, summing to 8.1 min.", "Together these used 8.3 vCPU-hours.", "These runs were for 3 cuts of its faces together."]}}